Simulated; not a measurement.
{"formula": "Cs2Ni3S4", "space_group": "P6_3/mmc", "property": "point defect", "of": {"defect": "P on S's site", "site": ["S", "4e", 0, 0, 0.1548]}, "method": {"name": "r²SCAN+rVV10 supercell at one k-point, searched from several starting structures in PBEsol, corrected for its size, and set against HSE06's band edges", "program": "VASP 6.6.1, with our DFT code for the band edges and the permittivity, and pydefect 0.10.1 for the correction", "known_error": "Twenty-four acceptors' levels were 0.26 eV from measured ones on average, and mostly too deep; formation energies were 0.5 eV off for Schottky and Frenkel pairs, nearly all in halides, and a like calculation of neutral oxygen vacancies was 0.8 eV off."}, "notes": ["The remaining notes are on the crystal's structure and ground state.", "The gap in r²SCAN+rVV10 is typically 20 to 30% too narrow, by our tests."], "caution": "Some of these results are doubtful; see the notes after them.", "values": {"host_band_gap_eV": 2.38, "stable_charges": [1, 0, -1], "transition_levels": [{"charges": "+1/0", "above_valence_band_eV": 0.6, "below_conduction_band_eV": 1.78}, {"charges": "0/-1", "above_valence_band_eV": 1.38, "below_conduction_band_eV": 1.0}], "formation_energy_with_fermi_level_at_valence_band_top_eV": {"+1": 0.74, "0": 1.35, "-1": 2.72}, "formation_energy_with_fermi_level_in_mid_gap_eV": 1.35, "growth_for_these_energies": {"favours_the_defect": "most", "chemical_potentials_from_elements_at_0_K_eV": {"P": -1.17, "S": -1.22}, "in_equilibrium_with": ["solid Cs₂S from the Materials Project", "solid Ni₁₂P₅ from the Materials Project", "solid Cs₃PS₄ from OQMD"]}, "unpaired_electrons": {"+1": 0, "0": 1, "-1": 0}, "capture_of_a_carrier": {"charge_before": -1, "captures": "hole", "zero_phonon_line_eV": 1.38, "relaxation_energy_eV": 0.25, "mean_phonon_energy_meV": 15, "huang_rhys_factor": 16.6, "classical_barrier_to_nonradiative_capture_eV": 1.31, "emission_peak_if_radiative_eV": 1.13, "emission_width_at_300_K_eV": 0.27}}, "structure": {"cell": {"a": 5.81, "c": 14.951}, "sites": [["Cs", "4f", "1/3", "2/3", 0.0877], ["Ni", "6h", 0.8337, 0.6674, 0.25], ["S", "4e", 0, 0, 0.1548], ["S", "4f", "1/3", "2/3", 0.6548]], "relaxed_in": "r²SCAN+rVV10", "starting_structure": "a calculated one from the Materials Project"}, "ground_state": {"method": "r²SCAN+rVV10", "program": "our DFT code", "energy_above_hull_meV_per_atom": 0, "magnetic_order": "none"}, "notes_on_the_results": {"notes": ["Charges from +1 to −1 were calculated, in a supercell of 54 atoms whose images lie 10.1 Å apart. There, at one mean-value k-point, away from Γ, VASP relaxed nine defect structures with PBEsol, and then, with r²SCAN+rVV10, the best at each charge that the defect held. A relaxation stops, often at its first step in the second functional, once it is predicted to gain under 4 meV more in the first or 8 meV in the second, and that gain is counted. One that runs out of steps may have up to 50 meV left. The size correction (after Kumagai and Oba) uses a static permittivity of 6.4 to 8.9 by axis. Of two sites it is on the one that is lowest at a charge of −1, by 0.05 eV in PBEsol. Its other charges were started only there, and on another site its levels may differ.", "Aligned by the mean electrostatic potential, HSE06's valence-band top lies 0.76 eV below r²SCAN+rVV10's, and its conduction-band bottom 0.53 eV above r²SCAN+rVV10's, whose gap is 1.09 eV with the supercell's settings. Unless it is said below, a deep level stays put while those edges move, so its depth changes by that edge's shift.", "At a charge of −1, it has 3 Ni at 2.20 Å, where S had 3 Ni at 2.20 Å. At a charge of 0, with one unpaired electron and 72% of the atoms' spin on three Ni, it has 3 Ni at 2.19 Å, where S had 3 Ni at 2.20 Å. At a charge of +1, it has 3 Ni at 2.20 Å, where S had 3 Ni at 2.20 Å.", "At a charge of −1 the defect can capture a hole from the valence-band top, which frees 1.38 eV. The atoms then move, by 3.6 amu^½ Å in mass-weighted distance, and give 0.25 eV to phonons, so the emission peaks at 1.13 eV. Of that relaxation, 0.04 eV is the correction for the cell's size, mostly for the ions' polarisation beyond it. The motion and its forces are only those within the cell. By the forces that set off that motion, the phonons' mean energy is 15 meV, and so the Huang–Rhys factor is 17. That makes the band 0.14 eV wide at half its height in the cold, and 0.27 eV at 300 K. The two states' parabolas cross 1.3 eV up, which is the classical barrier to capture without light. Any error in HSE06's gap passes into these energies. Stiff modes rule the phonons' mean energy, so the Huang–Rhys factor is a lower bound. In our tests in GaN, this method's emission peaks were 0.15 to 0.9 eV too low.", "The level (+1/0) lies inside r²SCAN's own valence band, and would leave the gap if it moved with that edge to HSE06's. Only the nearest neighbours are listed, so longer bonds may be left out.", "Another form of this crystal is 3 meV per atom lower, so this one may be unstable to a distortion that this supercell can't hold."]}, "run_times": {"this_property": ["Our DFT code, r²SCAN single point, 2 runs (18 atoms): 14 s (32 k-points) and 19 s (147 k-points) on 4 vCPUs (AMD EPYC).", "Our DFT code, r²SCAN single point with band energies, 3 runs (18 atoms, 32 k-points): from 10 s (bands at 33 k-points) to 11 s (bands at 42 k-points) on 16 vCPUs (AMD EPYC), summing to 31 s.", "Our DFT code, HSE06 single point with band energies (18 atoms, 50 k-points, bands at 3 k-points): 3.4 min on 16 vCPUs (AMD EPYC).", "Our DFT code, r²SCAN single point with band energies (18 atoms, 50 k-points, bands at 4 k-points): 12 s on 4 vCPUs (AMD EPYC).", "Our DFT code, r²SCAN DFPT Γ-point phonons, permittivity and Born charges with their ground state (18 atoms, 81 k-points, further k-points of its own for the field's response): 85 s on 16 vCPUs (AMD EPYC).", "pydefect, finite-size charge corrections, 16 runs: 2 to 4 s each on 4 vCPUs (AMD EPYC), summing to 39 s.", "Its runs, timed or not, include those on the perfect crystal, and any on an element, but not those behind its hull of competing phases."]}}